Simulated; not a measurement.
{"formula": "Ba3SrMg", "space_group": "Pm-3m", "property": "a calculation that gave no result", "of": {"calculation": "the analysis of the shells"}, "method": {"name": "the analysis of the shells, for the crystal as relaxed in r²SCAN", "program": "dft"}, "caution": "The crystal's structure or ground state is in some doubt; see the notes after the results.", "structure": {"cell": {"a": 9.301}, "sites": [["Ba", "1a", 0, 0, 0], ["Ba", "8g", 0.2781, 0.2781, 0.2781], ["Sr", "3d", 0.5, 0, 0], ["Mg", "3c", 0, 0.5, 0.5]], "relaxed_in": "r²SCAN", "starting_structure": "a calculated one from the Alexandria database"}, "ground_state": {"method": "r²SCAN", "program": "dft", "energy_above_hull_meV_per_atom": 85, "magnetic_order": "ferrimagnetic"}, "notes_on_the_results": {"notes": ["The DFT code has no result, since this run didn't finish.", "The remaining notes are on the crystal's structure and ground state.", "Another structure of this formula, one from Alexandria in space group C2/m, lies 61 meV per atom below the crystal.", "DFT often gives a metal weak moments that the real one lacks, so this one's may not be real.", "In its magnetic order, a distortion strains the crystal by up to 0.3% and shifts atoms by up to 0.04 Å, which is averaged out in the structure that is given."]}, "run_times": {"this_calculation": ["r²SCAN single point with density of states, with its SCF unconverged, 2 runs (60 atoms, 48 k-points, 147-point k-mesh for the density of states, spin-polarised): 41 to 54 min each on 32 vCPUs (Intel Xeon).", "r²SCAN single point with density of states, out of memory (60 atoms, 48 k-points, 147-point k-mesh for the density of states, spin-polarised): 3 s on 32 vCPUs (Intel Xeon).", "Together these used 51 vCPU-hours."]}}